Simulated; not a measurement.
{"formula": "CaIrSb", "space_group": "Pnma", "property": "Mössbauer parameters", "of": {"nucleus": "121Sb"}, "method": {"name": "r²SCAN", "program": "dft", "known_error": "In our tests its isomer shifts missed 16 measured ones by 0.5 mm/s on average, and its quadrupole couplings missed 83 measured ones of various elements, three of them Sb's, by 10% in the median."}, "notes": ["The parameters are for atoms at rest. Velocities are for the γ ray of 37.13 keV. The coupling is eQVzz, for the ground level's tabulated quadrupole moment Q of −543 mb (Stone, IAEA, INDC(NDS)-0833, 2021).", "The isomer shift is against InSb, from the density at the nucleus by a straight line that is fitted to the measured shifts of 16 sites. In our tests that line put InSb itself at +0.47 mm/s, and not at zero. How well it ranks similar crystals hasn't been tested.", "Spin–orbit coupling is left out, which can move the gradients at and beside Ir and Sb. In our tests it moved some heavy elements' by next to nothing, and Bi's in Bi₂Se₃ by over half."], "structure": {"cell": {"a": 7.347, "b": 4.56, "c": 7.738}, "sites": [["Ca", "4c", 0.0137, 0.25, 0.1922], ["Ir", "4c", 0.304, 0.25, 0.9064], ["Sb", "4c", 0.1786, 0.25, 0.5848]], "relaxed_in": "r²SCAN", "starting_structure": "a calculated one, made by putting other elements into a structure from the Materials Project or the Crystallography Open Database and relaxing it with the learned potential PET-OMat"}, "values": {"sites": {"Sb": {"isomer_shift_mm_per_s": 2.04, "quadrupole_coupling_mm_per_s": -5.05, "Vzz_1e21_V_per_m2": 11.5, "asymmetry": 0, "Vzz_axis": "along a (towards a neighbouring Ir)"}}}, "ground_state": {"method": "r²SCAN", "program": "dft", "energy_above_hull_meV_per_atom": 20, "magnetic_order": "none"}, "notes_on_the_results": {"notes": ["By Löwdin's projections, Sb's valence shell holds 1.53 s and 3.55 p electrons, of which the p orbital along the axis of Vzz holds 1.15 electrons, and the two across it 1.20 each on average. These counts move charge from anions to cations, so they compare only between sites with like neighbours, and to about 0.03 electron. In our tests an imbalance of under 0.2 electron followed the gradient poorly. In a few test crystals an s electron was worth about −19 mm/s of shift, and a p electron +1."]}, "run_times": {"this_property": ["r²SCAN single point with electric field gradients, 2 runs (12 atoms): 11 s (350 k-points) and 16 s (720 k-points) on 16 vCPUs (AMD EPYC).", "r²SCAN single point (12 atoms, 350 k-points): 13 s on 16 vCPUs (AMD EPYC).", "Together these used 11 vCPU-minutes."]}}